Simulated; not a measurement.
{"material": "monolayer h-BN on NbS₂", "family": "monolayer boron nitride on conductors", "design": {"channel": "h-BN", "contact": "NbS2", "face": null}, "system": "monolayer h-BN on NbS₂", "channel": "h-BN", "contact": "NbS₂", "contact_structure": "2H", "contact_face": "(0001)", "method": "One unstrained sheet on a slab of the contact, relaxed in r²SCAN+rVV10 by our DFT code, with 0.1 eV of Gaussian smearing, from a structure that the learned potential PET-MAD had chosen and relaxed. The free sheet's HSE06 band edges, with spin–orbit shifts from r²SCAN in VASP, are placed by the electrostatic potential at the sheet's innermost atoms. The values are the cells' weighted mean.", "check_against_measurements": {"summary": "Against published spectra on nine clean conductors (graphite, and faces of Cu, Ni, Pt, Ir, Rh and Ru, such as those of Fernandez et al.), the hole barriers were all too low, by 0.49 eV on average. The change from one contact to another was 0.40 eV off (root mean square), against 0.93 for predicting no change, or 0.39 against 0.52 without Ni. Rh counts at the upper of its two bands, and Ru at an upper band that was read by eye from a figure of Brugger et al. (2008). With the value that they state, the change is 1.14 eV off, against 1.44. A tenth measured contact gave no result. The other properties, the metallic compounds and the layered conductors but graphite weren't compared. These figures are from single relaxations, with no second start close to the contact.", "properties": {"hole barrier": {"bar": "missed, with an error in a change of 1.14 eV if Ru counts at its source's own value, against a bar of 0.40 and 1.44 for predicting no change, though the least resolved change rests on the 0.40 eV that its upper band gives", "least_change_taken_as_resolved": "0.4 eV"}}}, "known_limit": "A grown sheet's large moiré, with its tightly and loosely bound regions, isn't represented. Free h-BN's calculated conduction edge lies at Γ and near the vacuum level, so it is probably a diffuse state outside the sheet, which a contact would move. It was shifted rigidly all the same. The barrier to the sheet's own band at K is about 0.5 eV higher. The relaxation finds one minimum, from a learned potential's choice, though the sheet may have both a close one and a distant one.", "limits": "This is an ideal, clean and static contact to an undoped sheet, unlike a metal that is evaporated straight onto one. The free sheet's edges are moved rigidly, which leaves out the contact's screening of the gap and the mixing of their states. Barriers read from transistors can be far lower. Only pure Fe, Co and Ni have spin, and no charge density wave is looked for. The sheet can shift one thin slab's work function by up to about 0.3 eV.", "definitions": "The electron barrier is the sheet's conduction edge less the Fermi level, and the hole barrier the Fermi level less its valence edge. The spacing is between the two facing planes of atoms. The work of separation parts the two without letting either relax.", "free_sheet": {"structure": "honeycomb", "lattice_A": [2.499, 2.499], "ionisation_energy_eV": 6.576, "electron_affinity_eV": 0.955}, "values": {"electron_barrier_eV": 4.993, "hole_barrier_eV": 0.627, "work_function_of_slab_underside_eV": 6.279, "vacuum_level_change_on_adding_sheet_eV": -0.278, "rigid_work_of_separation_J_per_m2": 0.284, "spacing_between_outer_planes_A": 3.343}, "cells": [{"contact_thickness": "2 layers", "contact_strains": [-0.0019, -0.0019], "area_A2": 86.56, "weight": 1, "values": {"electron_barrier_eV": 4.993, "hole_barrier_eV": 0.627, "work_function_of_slab_underside_eV": 6.279, "vacuum_level_change_on_adding_sheet_eV": -0.278, "rigid_work_of_separation_J_per_m2": 0.284, "spacing_between_outer_planes_A": 3.343}, "largest_force_eV_per_A": 0.022, "structure_from_learned_potential": {"cell_A": [[9.998, 0.0, 0.0], [-4.999, 8.658, 0.0], [0.0, 0.0, 26.6]], "symbols": ["B", "N", "B", "N", "B", "N", "B", "N", "B", "N", "B", "N", "B", "N", "B", "N", "B", "N", "B", "N", "B", "N", "B", "N", "B", "N", "B", "N", "B", "N", "B", "N", "S", "S", "S", "S", "S", "S", "S", "S", "S", "Nb", "Nb", "Nb", "Nb", "Nb", "Nb", "Nb", "Nb", "Nb", "S", "S", "S", "S", "S", "S", "S", "S", "S", "S", "S", "S", "S", "S", "S", "S", "S", "S", "Nb", "Nb", "Nb", "Nb", "Nb", "Nb", "Nb", "Nb", "Nb", "S", "S", "S", "S", "S", "S", "S", "S", "S"], "positions_A": [[2.449, 6.305, 19.537], [2.448, 7.748, 19.527], [1.198, 8.471, 19.492], [1.197, 9.915, 19.521], [-0.052, 10.637, 19.529], [-0.052, 12.079, 19.594], [-1.301, 12.8, 19.574], [-1.301, 14.242, 19.6], [4.947, 6.305, 19.572], [4.946, 7.748, 19.55], [3.698, 8.469, 19.511], [3.696, 9.913, 19.503], [2.447, 10.636, 19.506], [2.446, 12.079, 19.545], [1.197, 12.8, 19.567], [1.197, 14.242, 19.592], [7.444, 6.305, 19.528], [7.445, 7.748, 19.522], [6.196, 8.469, 19.51], [6.197, 9.913, 19.506], [4.947, 10.635, 19.488], [4.947, 12.079, 19.506], [3.696, 12.799, 19.507], [3.696, 14.242, 19.522], [9.946, 6.305, 19.493], [9.946, 7.749, 19.498], [8.696, 8.471, 19.49], [8.696, 9.915, 19.524], [7.447, 10.636, 19.512], [7.447, 12.079, 19.556], [6.198, 12.799, 19.514], [6.198, 14.242, 19.53], [6.627, 0.09, 16.294], [4.961, 2.973, 16.305], [3.294, 0.09, 16.293], [3.292, 5.864, 16.305], [1.624, 2.974, 16.298], [-0.038, 0.093, 16.298], [-0.039, 5.862, 16.293], [8.297, 2.974, 16.298], [6.63, 5.864, 16.304], [4.961, 1.049, 14.735], [3.295, 3.934, 14.745], [1.628, 1.048, 14.734], [1.629, 6.82, 14.735], [-0.038, 3.934, 14.734], [8.293, 1.048, 14.735], [-1.705, 6.82, 14.734], [6.626, 3.934, 14.744], [4.96, 6.82, 14.744], [6.623, 0.084, 13.178], [4.956, 2.973, 13.186], [3.291, 0.084, 13.177], [3.292, 5.854, 13.185], [1.627, 2.972, 13.181], [-0.043, 0.081, 13.181], [-0.042, 5.857, 13.177], [8.286, 2.972, 13.181], [6.619, 5.854, 13.185], [0.0, 7.696, 10.117], [3.333, 1.924, 10.117], [-3.333, 7.696, 10.117], [1.666, 4.81, 10.117], [0.0, 1.924, 10.117], [3.333, 7.696, 10.117], [-1.666, 4.81, 10.117], [6.665, 1.924, 10.117], [4.999, 4.81, 10.117], [4.999, 0.962, 8.564], [3.333, 3.848, 8.564], [1.666, 0.962, 8.564], [1.666, 6.734, 8.564], [0.0, 3.848, 8.564], [8.331, 0.962, 8.564], [-1.666, 6.734, 8.564], [6.665, 3.848, 8.564], [4.999, 6.734, 8.564], [0.0, 7.696, 7.0], [3.333, 1.924, 7.0], [-3.333, 7.696, 7.0], [1.666, 4.81, 7.0], [0.0, 1.924, 7.0], [3.333, 7.696, 7.0], [-1.666, 4.81, 7.0], [6.665, 1.924, 7.0], [4.999, 4.81, 7.0]]}, "structure_after_dft": {"cell_A": [[9.998, 0.0, 0.0], [-4.999, 8.658, 0.0], [0.0, 0.0, 26.6]], "symbols": ["B", "N", "B", "N", "B", "N", "B", "N", "B", "N", "B", "N", "B", "N", "B", "N", "B", "N", "B", "N", "B", "N", "B", "N", "B", "N", "B", "N", "B", "N", "B", "N", "S", "S", "S", "S", "S", "S", "S", "S", "S", "Nb", "Nb", "Nb", "Nb", "Nb", "Nb", "Nb", "Nb", "Nb", "S", "S", "S", "S", "S", "S", "S", "S", "S", "S", "S", "S", "S", "S", "S", "S", "S", "S", "Nb", "Nb", "Nb", "Nb", "Nb", "Nb", "Nb", "Nb", "Nb", "S", "S", "S", "S", "S", "S", "S", "S", "S"], "positions_A": [[2.45, 6.306, 19.575], [2.45, 7.749, 19.554], [1.2, 8.471, 19.532], [1.2, 9.915, 19.541], [-0.05, 10.637, 19.562], [-0.05, 12.079, 19.612], [-1.299, 12.8, 19.604], [-1.299, 14.243, 19.624], [4.949, 6.306, 19.609], [4.949, 7.749, 19.575], [3.7, 8.471, 19.544], [3.699, 9.914, 19.514], [2.45, 10.636, 19.533], [2.449, 12.079, 19.557], [1.2, 12.8, 19.598], [1.2, 14.243, 19.617], [7.448, 6.306, 19.567], [7.448, 7.749, 19.548], [6.198, 8.471, 19.542], [6.199, 9.914, 19.516], [4.949, 10.636, 19.507], [4.949, 12.079, 19.512], [3.699, 12.8, 19.533], [3.699, 14.243, 19.544], [9.948, 6.306, 19.532], [9.948, 7.75, 19.525], [8.698, 8.471, 19.53], [8.698, 9.915, 19.543], [7.449, 10.636, 19.537], [7.449, 12.079, 19.567], [6.2, 12.8, 19.539], [6.2, 14.243, 19.551], [6.659, -0.024, 16.231], [4.999, 2.839, 16.222], [3.341, -0.024, 16.23], [3.31, 5.763, 16.221], [1.663, 2.862, 16.184], [0.001, -0.015, 16.184], [0.0, 5.758, 16.229], [8.337, 2.863, 16.183], [6.69, 5.763, 16.218], [5.002, 0.915, 14.648], [3.392, 3.859, 14.655], [1.718, 0.912, 14.65], [1.645, 6.729, 14.649], [0.003, 3.883, 14.65], [8.28, 0.912, 14.65], [-1.642, 6.73, 14.648], [6.606, 3.856, 14.655], [4.998, 6.648, 14.655], [6.661, -0.024, 13.076], [5.0, 2.844, 13.093], [3.34, -0.023, 13.076], [3.315, 5.762, 13.096], [1.668, 2.866, 13.128], [0.002, -0.02, 13.129], [0.002, 5.758, 13.078], [8.333, 2.866, 13.129], [6.686, 5.762, 13.098], [0.0, 7.696, 10.171], [3.333, 1.924, 10.171], [-3.333, 7.696, 10.171], [1.666, 4.81, 10.171], [0.0, 1.924, 10.171], [3.333, 7.696, 10.171], [-1.666, 4.81, 10.171], [6.665, 1.924, 10.171], [4.999, 4.81, 10.171], [4.999, 0.962, 8.62], [3.333, 3.848, 8.62], [1.666, 0.962, 8.62], [1.666, 6.734, 8.62], [0.0, 3.848, 8.62], [8.331, 0.962, 8.62], [-1.666, 6.734, 8.62], [6.665, 3.848, 8.62], [4.999, 6.734, 8.62], [0.0, 7.696, 7.06], [3.333, 1.924, 7.06], [-3.333, 7.696, 7.06], [1.666, 4.81, 7.06], [0.0, 1.924, 7.06], [3.333, 7.696, 7.06], [-1.666, 4.81, 7.06], [6.665, 1.924, 7.06], [4.999, 4.81, 7.06]]}}], "notes_on_the_results": {"notes": ["the contact's top layer has distorted, by up to 0.07 Å, as in a charge density wave that fits this cell or by the sheet's pull, while the slab's bottom was held flat, so the barriers and the step in the vacuum level include any change that this makes in the contact", "in the slab's own method the sheet's valence edge lies at −0.09 eV from the Fermi level, so with 0.1 eV of smearing holes enter that band and hold the Fermi level there; the hole barrier uses HSE06's edge with its spin–orbit shift, which lies at −0.54 eV from that one"]}, "run_times": ["starting structure from the learned potential PET-MAD (86 atoms): 43 s on 16 vCPUs (AMD EPYC).", "r²SCAN+rVV10 relaxation in our DFT code (86 atoms): 446 s on 16 vCPUs (AMD EPYC).", "r²SCAN+rVV10 single point in our DFT code (86 atoms): 114 s on 60 vCPUs (AMD EPYC).", "r²SCAN+rVV10 single points on the whole and its two parts in our DFT code (86 atoms): 103 s on 16 vCPUs (AMD EPYC)."]}